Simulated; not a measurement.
{"formula": "SrSi7N10", "space_group": "Pc", "property": "Seebeck coefficient against doping and temperature", "of": {"carriers": "holes"}, "method": {"name": "Boltzmann equation at a constant relaxation time, on r²SCAN's bands with spin–orbit coupling", "program": "The DFT code and BoltzTraP2 26.3.1", "known_error": "In our only tests with gaps over 1 eV in r²SCAN, on three oxides and TiCoSb, whose gaps reach 2.2 eV, it fell short of all 14 measured coefficients, typically by a third."}, "notes": ["BoltzTraP2 interpolated the bands from 167 k-points that symmetry leaves distinct, and misses further points near the edges by about 1 meV.", "Each mass is that of one parabolic band with as many holes and the same conductivity or Seebeck coefficient.", "The values without an axis are for grains of all orientations side by side. In so low a symmetry the axes are the conductivity's principal ones, which are found anew at each doping and temperature.", "While one sign of carrier conducts, the coefficient depends on how the relaxation time changes with energy, and not on its length. The second set of values has scattering in proportion to the density of states, which in doped crystals missed measurements by more, nearly always falling short, and sometimes had the wrong sign.", "The highest power factor is sought among the dopings of 10¹⁷ to 10²¹ per cm³ that give the coefficient the carriers' own sign, and leave the Fermi level within 0.5 eV of the gap.", "Doping only moves the Fermi level in the static crystal's bands, which is crude at 10²¹ per cm³. Phonon drag and polarons are left out, and whether the crystal can be so doped or so heated isn't calculated.", "The remaining notes are on the crystal's structure and ground state.", "The gap in r²SCAN is typically 20 to 30% too narrow, by our tests."], "structure": {"cell": {"a": 6.835, "b": 6.729, "c": 9.61, "beta": 106.11}, "sites": [["Sr", "2a", 0.005, 0.0507, 0.0054], ["Si", "2a", 0.1015, 0.3761, 0.3556], ["Si", "2a", 0.2852, 0.3654, 0.6721], ["Si", "2a", 0.4121, 0.0258, 0.3372], ["Si", "2a", 0.467, 0.3708, 0.9773], ["Si", "2a", 0.5972, 0.0267, 0.649], ["Si", "2a", 0.6548, 0.3805, 0.2811], ["Si", "2a", 0.8419, 0.395, 0.5913], ["N", "2a", 0.0635, 0.3821, 0.532], ["N", "2a", 0.2037, 0.156, 0.3335], ["N", "2a", 0.2471, 0.416, 0.8405], ["N", "2a", 0.3827, 0.1317, 0.6879], ["N", "2a", 0.4524, 0.4619, 0.1411], ["N", "2a", 0.5043, 0.1175, 0.9931], ["N", "2a", 0.6319, 0.1298, 0.3006], ["N", "2a", 0.6644, 0.4986, 0.4406], ["N", "2a", 0.7952, 0.1659, 0.6437], ["N", "2a", 0.872, 0.422, 0.2263]], "relaxed_in": "r²SCAN", "starting_structure": "a calculated one from the Materials Project"}, "values": {"net_doping_per_cm3": [1e+18, 1e+19, 1e+20, 1e+21], "seebeck_coefficient_microvolt_per_K": {"300 K": [642, 444, 251, 86], "600 K": [724, 526, 329, 141], "900 K": [769, 571, 373, 180]}, "seebeck_coefficient_with_scattering_by_density_of_states_microvolt_per_K": {"300 K": [585, 387, 196, 38], "600 K": [668, 469, 273, 87], "900 K": [718, 520, 322, 131]}, "seebeck_coefficient_by_axis_microvolt_per_K": {"best conducting": {"300 K": [637, 440, 247, 93], "600 K": [728, 530, 333, 148], "900 K": [772, 574, 376, 182]}, "second": {"300 K": [655, 457, 261, 81], "600 K": [721, 523, 325, 131], "900 K": [764, 566, 368, 174]}, "third": {"300 K": [617, 419, 222, 58], "600 K": [708, 510, 314, 142], "900 K": [776, 578, 381, 199]}}, "conductivity_over_relaxation_time_1e18_per_ohm_m_s": {"300 K": [0.011, 0.11, 1.1, 9.3], "600 K": [0.0084, 0.084, 0.82, 6.9], "900 K": [0.0062, 0.062, 0.61, 5.3]}, "conductivity_over_relaxation_time_by_axis_1e18_per_ohm_m_s": {"best conducting": {"300 K": [0.018, 0.18, 1.8, 15], "600 K": [0.014, 0.14, 1.3, 12], "900 K": [0.01, 0.1, 1.0, 9.0]}, "second": {"300 K": [0.012, 0.12, 1.3, 12], "600 K": [0.0098, 0.098, 0.96, 8.0], "900 K": [0.0071, 0.07, 0.69, 6.0]}, "third": {"300 K": [0.0027, 0.027, 0.26, 1.4], "600 K": [0.0017, 0.017, 0.16, 1.2], "900 K": [0.0012, 0.012, 0.12, 1.0]}}, "fermi_level_below_the_valence_band_top_eV": {"300 K": [-0.13, -0.07, 0.0, 0.1], "600 K": [-0.32, -0.2, -0.08, 0.06], "900 K": [-0.54, -0.36, -0.18, 0.02]}, "conductivity_mass_in_electron_masses": {"300 K": [2.6, 2.6, 2.6, 3.0], "600 K": [3.4, 3.4, 3.4, 4.1], "900 K": [4.6, 4.6, 4.6, 5.3]}, "seebeck_mass_in_electron_masses": {"300 K": [3.2, 3.2, 3.2, 3.0], "600 K": [3.0, 3.0, 3.0, 2.8], "900 K": [2.8, 2.8, 2.8, 2.7]}, "highest_power_factor_over_relaxation_time_1e10_W_per_m_K2_s": {"300 K": 8.8, "600 K": 15, "900 K": 17}, "doping_at_that_power_factor_per_cm3": {"300 K": 4e+20, "600 K": 6e+20, "900 K": 9e+20}, "seebeck_coefficient_at_that_power_factor_microvolt_per_K": {"300 K": 148, "600 K": 180, "900 K": 186}, "gap_of_these_bands_eV": 4.55}, "ground_state": {"method": "r²SCAN", "program": "dft", "energy_above_hull_meV_per_atom": 16, "magnetic_order": "none"}, "notes_on_the_results": {"notes": ["The bands have a gap of 4.55 eV, against a gap of 4.55 eV without spin–orbit coupling.", "Within 0.3 eV of their top, the valence bands have maxima at the zone-boundary point k = (0.5, 0.5, 0) (one valley), at the zone-boundary point k = (0.5, 0.5, −0.5) (one valley, 0.05 eV lower), at a point near k = (0.5, 0.13, 0) (2 valleys, in one spin–orbit branch, 0.20 eV lower), at a point near k = (0.43, 0.27, −0.29) (4 valleys, 0.25 eV lower) and further off at other points. Here k is in the reciprocal axes of the conventional cell. Valleys with a barrier of under 15 meV between them count as one. Where the coupling parts the spins, a valley that is named for a point may lie beside it."]}, "run_times": {"this_property": ["r²SCAN+SOC single point with band energies, 3 runs (36 atoms, 24 k-points): from 62 s (bands at 32 k-points) to 2.6 min (bands at 133 k-points) on 16 vCPUs (AMD EPYC), summing to 4.8 min.", "BoltzTraP2, band interpolation and Boltzmann transport (36 atoms, 34 bands, 167 irreducible k-points): 7 s on 4 vCPUs (AMD EPYC).", "BoltzTraP2, band interpolation and search for valleys (36 atoms, 34 bands, 167 irreducible k-points): 4 s on 4 vCPUs (AMD EPYC).", "Together these used 77 vCPU-minutes."]}}